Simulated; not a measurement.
{"formula": "RbHP2O6", "space_group": "C2/c", "property": "electric field gradients and quadrupole couplings", "method": {"name": "r²SCAN", "program": "dft", "known_error": "In our tests on 74 crystals, 83 quadrupole couplings of various elements lay typically 10% from the measured ones, and within 25% four times in five, though small ones can be far off."}, "notes": ["The gradients are for atoms at rest. Vzz is the tensor's principal value of largest size. A coupling is the size of eQVzz/h, for the isotope's tabulated quadrupole moment Q (Stone, IAEA, INDC(NDS)-0833, 2021). A site's number counts its element's sites in the structure's order.", "Our tests had no ²H. Where water or a CH₃, NH₃ or NH₄ group turns, a measured coupling is an average, and can be far smaller.", "The remaining notes are on the crystal's structure and ground state.", "The gap in r²SCAN is typically 20 to 30% too narrow, by our tests."], "values": {"sites": {"Rb": {"Vzz_1e21_V_per_m2": -5.05, "asymmetry": 0.23, "Vzz_axis": "at 46° to its shortest bond (to O)", "isotope": "87Rb", "quadrupole_coupling_size_MHz": 16.3, "highest_NQR_line_MHz": 8.23}, "H": {"Vzz_1e21_V_per_m2": 0.58, "asymmetry": 0.4, "isotope": "2H", "quadrupole_coupling_size_MHz": 0.04, "highest_NQR_line_MHz": 0.034}, "P": {"Vzz_1e21_V_per_m2": -7.9, "asymmetry": 0.49}, "O1": {"Vzz_1e21_V_per_m2": 10.2, "asymmetry": 0.45, "isotope": "17O", "quadrupole_coupling_size_MHz": 6.28, "highest_NQR_line_MHz": 1.82}, "O2": {"Vzz_1e21_V_per_m2": 12.9, "asymmetry": 0.48, "isotope": "17O", "quadrupole_coupling_size_MHz": 8.01, "highest_NQR_line_MHz": 2.31}, "O3": {"Vzz_1e21_V_per_m2": 7.43, "asymmetry": 0.2, "isotope": "17O", "quadrupole_coupling_size_MHz": 4.6, "highest_NQR_line_MHz": 1.37}}}, "structure": {"cell": {"a": 10.53, "b": 12.567, "c": 4.593, "beta": 105.32}, "sites": [["Rb", "4e", 0, 0.1419, 0.25], ["H", "4e", 0, 0.6532, 0.25], ["P", "8f", 0.1907, 0.4295, 0.0838], ["O", "8f", 0.0983, 0.3397, 0.9513], ["O", "8f", 0.1468, 0.4663, 0.3771], ["O", "8f", 0.1665, 0.0893, 0.8487]], "relaxed_in": "r²SCAN", "starting_structure": "a guess, made by putting other elements into another crystal's structure, and relaxing or resizing it with learned potentials"}, "ground_state": {"method": "r²SCAN", "program": "dft", "energy_above_hull_meV_per_atom": 0, "magnetic_order": "none"}, "run_times": {"this_property": ["r²SCAN single point with electric field gradients (20 atoms, 135 k-points): 3 s on 16 vCPUs (AMD EPYC)."]}}